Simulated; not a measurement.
{"formula": "Rb2PbPaSe4", "space_group": "P2/m", "property": "magnetic ground state among collinear orders", "method": {"name": "r²SCAN+rVV10", "program": "dft", "known_error": "On compounds of Ce, Yb and the actinides in our tests, it told rightly whether a magnet has a net moment or is an antiferromagnet in 29 of 41, and gave moments to 30 of 43 that have no magnetic order. Its competing phases and elements may have used any of our builds. Put on one zero, their energies agreed within 0.13 meV per atom in nine of ten, but about one magnetic run in fifty ended in another state."}, "notes": ["The moments are spins alone, and a site's is that within a sphere whose radius is about 0.4 of its atom's shortest bond.", "The values with spin–orbit coupling rest on a further run, with no atom moved and the spins started along c. All the others leave it out.", "Few compounds of Pa have been made, so a missing competing phase is likelier than usual.", "A partly filled 5f shell has several states in r²SCAN, and a calculation can end in one that is up to 0.1 eV per atom above the lowest, with another gap and another ranking of the magnetic orders.", "The moments on protactinium are the spins alone, without the orbital moment, which opposes the spin and is usually as large or larger. The real moments on protactinium, and their order, may be quite different, or they may vanish.", "r²SCAN puts the filled 5f levels of protactinium too high and the empty ones too low, so the real gap may be much wider than r²SCAN's.", "With spin–orbit coupling a gap in r²SCAN+rVV10 is usually too narrow, so it needn't be nearer the real one than the gap without."], "caution": "Some of these results are doubtful; see the notes after them.", "structure": {"cell": {"a": 7.616, "b": 4.355, "c": 8.205, "beta": 107.4}, "sites": [["Rb", "1a", 0, 0, 0], ["Rb", "1e", 0.5, 0.5, 0], ["Pb", "1f", 0, 0.5, 0.5], ["Pa", "1g", 0.5, 0, 0.5], ["Se", "2m", 0.2572, 0, 0.704], ["Se", "2n", 0.2824, 0.5, 0.2999]], "relaxed_in": "r²SCAN+rVV10", "starting_structure": "a calculated one from the Alexandria database"}, "values": {"magnetic_order": "antiferromagnetic", "kind_of_order_is_decided_in_this_method": true, "net_moment_μB_per_formula_unit": 0.0, "site_moments_μB": {"Pa": [0.98, -0.98]}, "with_spin_orbit": {"sizes_of_spin_moments_μB": {"Pa": 0.9}}, "without_it_on_the_same_k_points": {"sizes_of_spin_moments_μB": {"Pa": 0.98}}, "list_of_orders": [{"order": "the ground state's order (spins opposed in all of the Pa–Pa pairs at 4.36 Å, none at 7.62 Å and none at 8.21 Å)", "energy_meV_per_magnetic_atom": -1.3}, {"order": "spins opposed in all of the Pa–Pa pairs at 4.36 Å, all at 7.62 Å and none at 8.21 Å", "energy_meV_per_magnetic_atom": -1.2}, {"order": "spins opposed in all of the Pa–Pa pairs at 4.36 Å, none at 7.62 Å and all at 8.21 Å", "energy_meV_per_magnetic_atom": -1.2}, {"order": "spins opposed in all of the Pa–Pa pairs at 4.36 Å, all at 7.62 Å and all at 8.21 Å", "energy_meV_per_magnetic_atom": -1.1}, {"order": "parallel spins", "energy_meV_per_magnetic_atom": 0}]}, "ground_state": {"method": "r²SCAN+rVV10", "program": "dft", "energy_above_hull_meV_per_atom": 0}, "notes_on_the_results": {"notes": ["By their coarse meshes of k-points, the list's energies can be several meV off.", "Spins are opposed in all of the Pa–Pa pairs at 4.36 Å. The spins form alternating (010) layers, 4.4 Å apart.", "This is the lowest state found from nine collinear starts. The list's distances and energies, per Pa, are from rougher runs with fewer k-points, on the structure relaxed from parallel spins. With the full k-points, and relaxed only where that promised a gain, this state lies 1.7 meV per Pa below parallel spins. Relaxing this order promised next to no gain, so its structure is the one to which the parallel start relaxed. The list leaves out further states, from 0.0 up.", "The search for the ground state has two passes, and its times and messages cover both. That descent is used where it ends clearly lower. The competing phases had no such descent, so a magnetic one may have a lower state too, which would raise the crystal against it. Other runs, those with parallel spins too, may have ended in higher fillings of the orbitals with no warning, so the differences between the magnetic orders can be off either way.", "The filling of the orbitals can lower the symmetry, and so split sites and k-points that would be equivalent. The space group, polarity and names of k-points here are those of the structure with any slight distortion averaged out."]}}